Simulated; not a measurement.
{"formula": "SnN2", "space_group": "Pa-3", "property": "band gap under pressure", "method": {"name": "r²SCAN, from cells of slightly less and more volume with the shape and atoms relaxed, at 0 K", "program": "dft", "known_error": "In our tests of r²SCAN on nine mostly stiff crystals without moments, the gap's dE/d ln V was on average 1.0 eV from the measured one and its dE/dP 7 meV per GPa, though a soft crystal's error per GPa can be many times that."}, "notes": ["The slopes leave out spin–orbit coupling, which can change them.", "The remaining notes are on the crystal's structure and ground state.", "The gap in r²SCAN is typically 20 to 30% too narrow, by our tests."], "structure": {"cell": {"a": 5.087}, "sites": [["Sn", "4a", 0, 0, 0], ["N", "8c", 0.4159, 0.4159, 0.4159]], "relaxed_in": "r²SCAN", "starting_structure": "a calculated one from the Open Quantum Materials Database"}, "values": {"gap_slope_with_pressure_meV_per_GPa": 39.5, "gap_slope_with_log_volume_eV": -8.34, "least_direct_gap_slope_with_log_volume_eV": -9.28, "hydrostatic_bulk_modulus_GPa": 211}, "measured": ["Measured: bulk modulus 219 GPa."], "ground_state": {"method": "r²SCAN", "program": "dft", "energy_above_hull_meV_per_atom": 358, "band_gap_eV": 1.59, "band_gap_with_spin_orbit_eV": 1.59, "magnetic_order": "none"}, "notes_on_the_results": {"notes": ["With 2% less and more volume (steps of 0.02 in ln V), and the shape and atoms relaxed, the pressure changes by +4.44 and −4.01 GPa, which is a bulk modulus of 211 GPa.", "The r²SCAN gap changes by +167 meV when squeezed and by −167 meV when stretched, so dE/d ln V is −8.34 eV and dE/dP is 39.5 meV per GPa.", "The least direct gap changes by +186 meV when squeezed and by −185 meV when stretched, so its dE/d ln V is −9.28 eV and its dE/dP is 43.9 meV per GPa."]}, "run_times": {"this_property": ["r²SCAN relaxation in a fixed cell (12 atoms, 432 k-points, 1 step): 6 s on 4 vCPUs (AMD EPYC 9R14).", "r²SCAN relaxation in a fixed cell, 2 runs (12 atoms, 432 k-points, 3 steps): 8 s each on 16 vCPUs (AMD EPYC).", "r²SCAN single point with band energies, 3 runs (12 atoms, 5×5×5 k-mesh, bands at 18 k-points): 6 to 7 s each on 4 vCPUs (AMD EPYC), summing to 19 s.", "Together these used 5.9 vCPU-minutes."]}}